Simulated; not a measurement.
{"formula": "Cs3Y2NpTe6", "space_group": "C2/m", "property": "magnetic ground state among collinear orders", "method": {"name": "r²SCAN+rVV10", "program": "dft", "known_error": "On compounds of Ce, Yb and the actinides in our tests, it told rightly whether a magnet has a net moment or is an antiferromagnet in 29 of 41, and gave moments to 30 of 43 that have no magnetic order."}, "notes": ["The moments are spins alone, and a site's is that within a sphere whose radius is about 0.4 of its atom's shortest bond.", "The values with spin–orbit coupling rest on a further run, with no atom moved and the spins started along c. All the others leave it out. A small change in an actinide's spin doesn't show that the coupling matters little.", "A partly filled 5f shell has several states in r²SCAN, and a calculation can end in one that is up to 0.1 eV per atom above the lowest, with another gap and another ranking of the magnetic orders.", "The moments on neptunium are the spins alone, without the orbital moment, which opposes the spin and is usually as large or larger. The real moments on neptunium, and their order, may be quite different, or they may vanish.", "With moments on an open 5f shell, the gap in r²SCAN+rVV10 was typically one to two thirds of HSE06's in our tests, both without spin–orbit coupling, which may narrow them.", "With spin–orbit coupling a gap in r²SCAN+rVV10 is usually too narrow, so it needn't be nearer the real one than the gap without."], "caution": "Some of these results are doubtful; see the notes after them.", "values": {"magnetic_order": "antiferromagnetic", "kind_of_order_is_decided_in_this_method": false, "net_moment_μB_per_formula_unit": 0.0, "site_moments_μB": {"Np": [3.85, -3.85]}, "with_spin_orbit": {"sizes_of_spin_moments_μB": {"Np": 3.71}}, "without_it_on_the_same_k_points": {"sizes_of_spin_moments_μB": {"Np": 3.85}}, "list_of_orders_from_another_structure_or_filling": [{"order": "the ground state's order (spins opposed in 2/3 of the Np–Np pairs at 7.87 Å and none at 9.24 Å)", "energy_meV_per_magnetic_atom": -209}, {"order": "spins opposed in 2/3 of the Np–Np pairs at 7.87 Å and all at 9.24 Å", "energy_meV_per_magnetic_atom": -208}, {"order": "parallel spins", "energy_meV_per_magnetic_atom": 0}, {"order": "spins opposed in none of the Np–Np pairs at 7.87 Å and all at 9.24 Å", "energy_meV_per_magnetic_atom": 0.1}]}, "structure": {"cell": {"a": 7.866, "b": 13.647, "c": 9.243, "beta": 106.56}, "sites": [["Cs", "2a", 0, 0, 0], ["Cs", "4g", 0, 0.3354, 0], ["Y", "4h", 0, 0.167, 0.5], ["Np", "2d", 0, 0.5, 0.5], ["Te", "4i", 0.2246, 0, 0.6923], ["Te", "8j", 0.234, 0.3301, 0.6931]], "relaxed_in": "r²SCAN+rVV10", "starting_structure": "a calculated one from the Alexandria database"}, "ground_state": {"method": "r²SCAN+rVV10", "program": "dft", "energy_above_hull_meV_per_atom": 0}, "notes_on_the_results": {"notes": ["By their coarse meshes of k-points, the list's energies can be several meV off.", "The runs in the list of orders had another structure, spin state or filling of the orbitals than the ground state, so their energies don't measure the coupling of its spins.", "Spins are opposed in 2/3 of the Np–Np pairs at 7.87 Å and in none at 9.24 Å. The spins form alternating (110) layers, 6.6 Å apart. With its spins parallel, the net moment is 4.00 μB per formula unit, which counts the spin outside the spheres too.", "This is the lowest state found from six collinear starts. The list's distances and energies, per Np, are from rougher runs with fewer k-points, on the structure relaxed from parallel spins. With the two compared states relaxed and with the full k-points, this state lies 209 meV per Np below parallel spins. The list leaves out further states, from +0.6 up.", "The ground state's band edges weren't searched for again with spin–orbit coupling, so its gap with that may be too wide.", "Its orders lie further apart than couplings of spins could put them, mostly by their fillings of the 5f orbitals, so the order is in doubt."]}}